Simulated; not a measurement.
{"formula": "Ba2MnWO6", "space_group": "Fm-3m", "property": "vacancy", "of": {"defect": "Mn vacancy", "charge": 0}, "method": {"name": "r²SCAN+U (U = 1.7 eV on Mn and 3 eV on W) supercell, relaxed in a fixed cell", "program": "dft"}, "notes": ["It is in an antiferromagnetic supercell of 60 atoms that repeats every 10.1 Å.", "With a U, the energy of elemental Mn has a shift that is fitted to measured formation enthalpies.", "In the compound the chemical potential of Mn is at most its element's, and wherever it is lower, the vacancy costs less by as much.", "Only the neutral defect was calculated, though in a crystal with a gap a charged one may cost less.", "The values leave out spin–orbit coupling.", "The remaining notes are on the crystal's structure and ground state.", "In our tests on oxides of divalent Mn or Ni, the gap in r²SCAN with a U was mostly too narrow, by up to 1.8 eV.", "r²SCAN+U can choose the wrong magnetic order, or give one to a crystal that really has none."], "values": {"formation_energy_with_its_atom_put_in_its_element_eV": 3.97, "element_as": "Mn's fitted energy", "change_of_net_moment_muB": 3.0}, "structure": {"cell": {"a": 8.223}, "sites": [["Ba", "8c", 0.25, 0.25, 0.25], ["Mn", "4a", 0, 0, 0], ["W", "4b", 0.5, 0.5, 0.5], ["O", "24e", 0.2656, 0, 0]], "relaxed_in": "r²SCAN+U (U = 1.7 eV on Mn and 3 eV on W)", "starting_structure": "a calculated one from the Materials Project"}, "ground_state": {"method": "r²SCAN+U", "program": "dft", "energy_above_hull_meV_per_atom": 0, "magnetic_order": "antiferromagnetic"}, "notes_on_the_results": {"notes": ["Relaxing moves the nearest atoms: 6 O by 0.14 Å outwards on average.", "The crystal's gap in r²SCAN+U is 2.43 eV, and the vacancy leaves 2.0 empty states in it, about 1.1 eV above the valence band.", "If Mn's charge in the crystal is +2, as was assumed, its vacancy leaves two holes. A U can hold them on single atoms, so relaxations were started with them on chosen atoms, and with none chosen. In the lowest, they go mainly to 2 Mn at 5.8 Å from the empty site. The moment within those atoms' spheres is 3.4 μB, against 4.2 in the crystal. Of the two starts, one ended in that state. The start on 2 Mn at 5.8 Å ended with them on 2 Mn at 5.8 Å, 0.37 eV higher, and with a net moment of 7.0 μB in the cell against the lowest's 3.0. No start put a lone hole on a single anion. Other placements may be lower.", "One Ba lies 6.8 Å away, about as far as the supercell reaches, yet its bond to one O, which is 4.5 Å from the defect, goes from 2.91 to 2.81 Å. So the distortion may be that of the defect and its copies together, and a lone one's may differ. A learned potential (PET-OMat) gave DFT its first guess, and found no other low minimum by pushing the atoms around this vacancy. A further starting structure for DFT had a new bond between two of the vacancy's anions. That gave no clearly lower form. Also relaxed: the same site from a starting structure with bonded anions, 3.26 eV higher (its largest move is O's 1.58 Å and its shortest new contact is O–O at 1.47 Å)."]}, "run_times": {"this_property": ["The learned potential PET-OMat, relaxations of a supercell with a vacancy (59 atoms, 1 defect position): 56 s on 16 vCPUs (AMD EPYC).", "r²SCAN+U relaxation in a fixed cell, 5 runs (8 k-points, spin-polarised): from 36 s (60 atoms, 6 steps) to 6.0 min (59 atoms, 10 steps) on 16 vCPUs (AMD EPYC), summing to 12 min.", "r²SCAN+U single point, 2 runs (20 atoms, spin-polarised): 11 s (24 k-points) and 34 s (81 k-points) on 4 vCPUs (Intel Xeon 6975P-C).", "r²SCAN+U single point (59 atoms, 3×3×3 k-mesh, spin-polarised): 46 s on 16 vCPUs (AMD EPYC).", "Together these used 3.6 vCPU-hours.", "Its runs, timed or not, include those on the perfect crystal, but not any shared ones behind its element's energy."]}}